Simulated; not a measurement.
{"formula": "Ba2AlRuO6", "space_group": "Fm-3m", "property": "electric field gradients and quadrupole couplings", "method": {"name": "r²SCAN", "program": "dft", "known_error": "In our tests on 74 crystals, none a known magnet or with a U, 83 quadrupole couplings lay typically 10% from the measured ones, but small ones can be far off, and in four salts with nearly degenerate d orbitals Fe's Mössbauer splittings were mostly 1.6 to 3 times too large."}, "notes": ["The gradients are for atoms at rest. Vzz is the tensor's principal value of largest size. A coupling is the size of eQVzz/h, for the isotope's tabulated quadrupole moment Q (Stone, IAEA, INDC(NDS)-0833, 2021).", "The gradients are those of the magnetic state, whose order, uneven filling of the orbitals or slight distortion can give a site a gradient or an asymmetry that the structure's symmetry forbids. Where it makes a site's atoms differ, the largest is given. An NQR line leaves out the hyperfine field of that order, which would split it.", "The remaining notes are on the crystal's structure and ground state.", "r²SCAN can choose the wrong magnetic order, or give one to a crystal that really has none."], "caution": "The crystal's structure or ground state is in some doubt; see the notes after the results.", "values": {"sites": {"Ba": {"Vzz_1e21_V_per_m2": 0.31, "asymmetry": 0.0, "isotope": "137Ba", "quadrupole_coupling_size_MHz": 1.76, "highest_NQR_line_MHz": 0.88}, "Al": {"Vzz_1e21_V_per_m2": -0.187, "asymmetry": 0.0, "isotope": "27Al", "quadrupole_coupling_size_MHz": 0.663, "highest_NQR_line_MHz": 0.199}, "Ru": {"Vzz_1e21_V_per_m2": 0.147, "asymmetry": 0.0, "isotope": "101Ru", "quadrupole_coupling_size_MHz": 1.64, "highest_NQR_line_MHz": 0.492}, "O": {"Vzz_1e21_V_per_m2": 9.39, "asymmetry": 0.02, "Vzz_axis": "along ⟨100⟩ (along its bonds to Al and Ru)", "isotope": "17O", "quadrupole_coupling_size_MHz": 5.81, "highest_NQR_line_MHz": 1.74}}}, "structure": {"cell": {"a": 7.894}, "sites": [["Ba", "8c", 0.25, 0.25, 0.25], ["Al", "4a", 0, 0, 0], ["Ru", "4b", 0.5, 0.5, 0.5], ["O", "24e", 0.2485, 0, 0]], "relaxed_in": "r²SCAN", "starting_structure": "a calculated one from the Alexandria database"}, "ground_state": {"method": "r²SCAN", "program": "dft", "energy_above_hull_meV_per_atom": 28, "magnetic_order": "antiferromagnetic"}, "notes_on_the_results": {"notes": ["Among the atoms of O, Vzz lies along 3 different directions.", "By Löwdin's projections, O's p orbital along the axis of Vzz holds 1.53 electrons, and the two across it 1.72 each on average. These counts move charge from anions to cations, so they compare only between sites with like neighbours, and to about 0.03 electron. In our tests an imbalance of under 0.2 electron followed the gradient poorly.", "The remaining notes are on the crystal's structure and ground state.", "The crystal lies 28 meV per atom above another structure of this formula, one from our own calculations in space group P-3m1.", "Without a U, the gap in r²SCAN of a compound with moments on an open d shell can be several times too narrow.", "The ground state leaves out spin–orbit coupling, which is strong on Ru, and can change or remove the moments, and with them the order and any gap."]}, "run_times": {"this_property": ["r²SCAN single point with electric field gradients (20 atoms, 150 k-points, spin-polarised): 44 s on 4 vCPUs (AMD EPYC).", "r²SCAN single point (20 atoms, 150 k-points, spin-polarised): 49 s on 4 vCPUs (AMD EPYC).", "Together these used 6.2 vCPU-minutes."]}}